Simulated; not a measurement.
{"formula": "Pd4CuIn3", "space_group": "P4/mmm", "property": "plasma frequency and Fermi velocity", "method": {"name": "r²SCAN", "program": "The DFT code and BoltzTraP2 26.3.1", "known_error": "In our tests on 28 metals, its plasma frequencies missed the measured ones by 13% in the median and were mostly too high, most of all in the magnets Fe and FeSn, at 1.7 and 2.6 times the measured."}, "notes": ["BoltzTraP2 interpolated the bands from 2436 irreducible k-points. The sums over the Fermi surface are at 300 K, without spin–orbit coupling. The plasma frequency is Drude's, unscreened. All electrons are taken to have one mean free path λ, which isn't calculated. Correlations that make electrons heavier are left out."], "values": {"plasma_frequency_eV": 6.62, "rms_fermi_velocity_1e5_m_per_s": 9.31, "resistivity_times_mean_free_path_1e-16_ohm_m2": 10.8, "lowest_plasma_frequency_eV": 5.99, "highest_plasma_frequency_eV": 6.91, "resistivity_times_mean_free_path_along_best_axis_1e-16_ohm_m2": 9.65, "resistivity_times_mean_free_path_along_worst_axis_1e-16_ohm_m2": 14.1}, "structure": {"cell": {"a": 3.227, "c": 12.555}, "sites": [["Pd", "2g", 0, 0, 0.1107], ["Pd", "2g", 0, 0, 0.3657], ["Cu", "1c", 0.5, 0.5, 0], ["In", "1d", 0.5, 0.5, 0.5], ["In", "2h", 0.5, 0.5, 0.2338]], "relaxed_in": "r²SCAN", "starting_structure": "a calculated one from the Alexandria database"}, "ground_state": {"method": "r²SCAN", "program": "dft", "energy_above_hull_meV_per_atom": 38, "magnetic_order": "none"}, "notes_on_the_results": {"notes": ["The plasma frequency is 6.91 eV in the ab plane and 5.99 along c, with a root mean square of 6.62. On their own k-mesh, these sums have 0.32 states per eV and atom at the Fermi level.", "The resistivity times λ is 9.65 × 10⁻¹⁶ Ω m² in the ab plane and 14.1 along c, with a harmonic mean of 10.8."]}, "run_times": {"this_property": ["r²SCAN single point with band energies, 2 runs (8 atoms, 324 k-points): 16 s (bands at 168 k-points) and 18 s (bands at 72 k-points) on 4 vCPUs (AMD EPYC).", "r²SCAN single point with band energies, 8 runs (8 atoms, 324 k-points): from 10 s (bands at 363 k-points) to 19 s (bands at 1,218 k-points) on 16 vCPUs (AMD EPYC), summing to 2.0 min.", "BoltzTraP2, band interpolation and Boltzmann transport, 5 runs (8 atoms, 6 bands): from 10 s (72 irreducible k-points) to 54 s (2,436 irreducible k-points) on 4 vCPUs (AMD EPYC), summing to 1.7 min.", "Together these used 42 vCPU-minutes."]}}